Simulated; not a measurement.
{"formula": "CsKPtS2", "space_group": "Imm2", "property": "relaxed structure and formation energy", "method": {"name": "r²SCAN+rVV10", "program": "our DFT code"}, "notes": ["A learned potential took the relaxation's first steps, and DFT finished it. No distortion of lower symmetry was looked for, except any that an order of spins or orbitals brings, so the crystal may be unstable against one.", "The values with spin–orbit coupling rest on a further run, with no atom moved. All the others leave it out. In our tests on six compounds, our DFT code and VASP differed by 0.01 eV per atom on average in the coupling's effect on the formation energy.", "The hull is built from a list of measured and predicted phases of these elements, in the same method. Most of those were relaxed by a learned potential and then loosely by DFT, which in a few left the potential's cell as it was.", "In our tests the cohesive energies of 22 transition metals missed by 0.4 eV per atom on average, and a compound carries its elements' errors in proportion.", "The formation energy is relative to bcc Cs, bcc K, fcc Pt and orthorhombic S₈.", "Our list of phases has no other structure of this formula, so none was compared.", "The gap in r²SCAN+rVV10 is typically 20 to 30% too narrow, by our tests."], "structure": {"cell": {"a": 3.653, "b": 7.338, "c": 9.874}, "sites": [["Cs", "2a", 0, 0, 0], ["K", "2a", 0, 0, 0.3849], ["Pt", "2b", 0, 0.5, 0.1866], ["S", "4d", 0, 0.2074, 0.6873]], "relaxed_in": "r²SCAN+rVV10", "before_relaxation": {"source": "a calculated one from the Open Quantum Materials Database", "space_group": "Imm2", "cell": {"a": 3.699, "b": 7.397, "c": 10.072}, "sites": [["Cs", "2a", 0, 0, 0], ["K", "2a", 0, 0, 0.384], ["Pt", "2b", 0, 0.5, 0.1868], ["S", "4d", 0, 0.2053, 0.6874]]}}, "values": {"formation_energy_eV_per_atom": -1.09, "energy_above_hull_meV_per_atom": 31, "cohesive_energy_eV_per_atom": 3.89, "band_gap_eV": 1.48, "gap_is_direct": false, "least_direct_gap_eV": 2.08, "density_g_per_cm3": 5.41, "volume_Å3_per_atom": 26.47, "magnetic_order": "none", "formation_energy_with_spin_orbit_eV_per_atom": -1.08, "band_gap_with_spin_orbit_eV": 1.47, "least_direct_gap_with_spin_orbit_eV": 2.06, "dimensions_of_bonding": 3, "is_polar": true, "nearest_neighbours_Å": {"Pt–S": 2.38, "K–S": 3.35, "Cs–S": 3.37}, "neighbours": {"Cs": "6 S (4 at 3.37 and 2 at 3.44 Å)", "K": "6 S (2 at 3.35 and 4 at 3.43 Å)", "Pt": "4 S at 2.38 Å [PtS₄ square, angles 80 to 100°]", "S": "2 Pt at 2.38 Å (100° apart), 3 K (1 at 3.35 and 2 at 3.43 Å) and 3 Cs (2 at 3.37 and 1 at 3.44 Å)"}, "shortest_distances_of_other_pairs_Å": {"K–Pt": 3.49, "Cs–Pt": 3.59, "Cs–Cs": 3.65, "K–K": 3.65, "Pt–Pt": 3.65, "Cs–K": 3.8}, "lowest_mixture_of_other_formulas": [{"formula": "Cs2PtS2", "space_group": "Immm", "share_of_atoms": 0.5, "formation_energy_eV_per_atom": -1.125, "structure_is_by_analogy": true}, {"formula": "K2PtS2", "space_group": "Immm", "share_of_atoms": 0.5, "formation_energy_eV_per_atom": -1.117, "structure_is_from": "the Materials Project"}], "energy_above_that_mixture_meV_per_atom": 31}, "notes_on_the_results": {"notes": ["Through its 4 S, Pt shares edges with 2 Pt. That count leaves out Cs and K.", "No moments survive from a start with parallel spins.", "The band gap is indirect, from Γ to a point near k = (0.26, 0.5, 0). The least direct gap lies at the zone-boundary point k = (0.5, 0.5, 0.5). Here k is in the reciprocal axes of the conventional cell."], "on_the_method": {"known_error": "On compounds with a large volume per atom in our tests, it missed measured formation enthalpies by 0.06 eV per atom and volumes by 1.7% on average. Its competing phases and elements may have used any of our builds. Put on one zero, their energies agreed within 0.13 meV per atom in nine of ten, but about one magnetic run in fifty ended in another state."}}, "run_times": {"relaxation_and_ground_state": ["The learned potential PET-MAD, first guess at the structure, which DFT may not use (5 atoms): 10 s on 4 vCPUs (AMD EPYC).", "Our DFT code, r²SCAN+rVV10 single point, 3 runs (5 atoms): from 8 s (48 k-points) to 14 s (288 k-points) on 4 vCPUs (Intel Xeon), summing to 35 s.", "Our DFT code, r²SCAN+rVV10 relaxation (5 atoms, 72 k-points, 6 steps): 15 s on 4 vCPUs (Intel Xeon).", "Our DFT code, r²SCAN+rVV10 single point with band energies, 3 runs (5 atoms, 81 k-points): from 9 s (bands at 15 k-points) to 14 s (bands at 102 k-points) on 4 vCPUs (Intel Xeon), summing to 36 s.", "Our DFT code, r²SCAN+rVV10+SOC single point with band energies (5 atoms, 48 k-points, bands at 12 k-points): 18 s on 4 vCPUs (Intel Xeon).", "Together these used 7.6 vCPU-minutes."]}}